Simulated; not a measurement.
{"formula": "Pu3O5N", "space_group": "C2/c", "property": "magnetic ground state among collinear orders", "method": {"name": "r²SCAN+U (U = 1 eV on Pu)", "program": "dft", "known_error": "Our tests don't give its error for the magnetic order of a compound of Np or Pu, and it can choose the wrong order, or give one to a crystal that really has none."}, "notes": ["The moments are spins alone, and a site's is that within a sphere whose radius is about 0.4 of its atom's shortest bond.", "A label such as Pu1 counts that element's sites, in the structure's order.", "The values with spin–orbit coupling rest on a further run, with no atom moved and the spins started along c. All the others leave it out. A small change in an actinide's spin doesn't show that the coupling matters little.", "The polarisation is averaged over about 0.1 eV.", "The moments on plutonium are the spins alone, without the orbital moment, which opposes the spin and is usually as large or larger. The real moments on plutonium, and their order, may be quite different, or they may vanish."], "caution": "Some of these results are doubtful; see the notes after them.", "values": {"magnetic_order": "ferromagnetic", "kind_of_order_is_decided_in_this_method": true, "net_moment_μB_per_formula_unit": 11.0, "magnetisation_T": 1.09, "site_moments_μB": {"Pu1": 3.27, "Pu2": 3.6, "N": -0.47, "O1": -0.06, "O2": -0.05, "O3": -0.05}, "spin_polarisation_at_fermi_level_percent": 100, "whole_band_gap_of_the_insulating_spin_eV": 2.94, "with_spin_orbit": {"sizes_of_spin_moments_μB": {"Pu": {"from": 3.1, "to": 3.44}, "N": 0.42}, "net_spin_moment_μB_per_formula_unit": 10.59}, "without_it_on_the_same_k_points": {"sizes_of_spin_moments_μB": {"Pu": {"from": 3.27, "to": 3.6}, "N": 0.47}, "net_spin_moment_μB_per_formula_unit": 11.0}, "list_of_orders": [{"order": "parallel spins", "energy_meV_per_magnetic_atom": 0}, {"order": "spins opposed in none of the Pu1–Pu1 pairs at 3.77 Å, 1/3 of the Pu2–Pu2 pairs at 3.77 Å and none of the Pu1–Pu2 pairs at 3.79 Å", "energy_meV_per_magnetic_atom": 6.5}, {"order": "spins opposed in half of the Pu1–Pu1 pairs at 3.77 Å, half of the Pu2–Pu2 pairs at 3.77 Å and 1/4 of the Pu1–Pu2 pairs at 3.79 Å", "energy_meV_per_magnetic_atom": 24}, {"order": "spins opposed in all of the Pu1–Pu1 pairs at 3.77 Å, all of the Pu2–Pu2 pairs at 3.77 Å and half of the Pu1–Pu2 pairs at 3.79 Å", "energy_meV_per_magnetic_atom": 40}]}, "structure": {"cell": {"a": 12.108, "b": 5.413, "c": 7.536, "beta": 108.07}, "sites": [["Pu", "4a", 0, 0, 0], ["Pu", "8f", 0.1661, 0.4943, 0.3328], ["N", "4e", 0, 0.2135, 0.25], ["O", "4e", 0, 0.7276, 0.25], ["O", "8f", 0.1651, 0.249, 0.0782], ["O", "8f", 0.1675, 0.2527, 0.5877]], "relaxed_in": "r²SCAN+U (U = 1 eV on Pu)", "starting_structure": "a calculated one from the Alexandria database"}, "ground_state": {"method": "r²SCAN+U", "program": "dft", "energy_above_hull_meV_per_atom": 90}, "notes_on_the_results": {"notes": ["By their coarse meshes of k-points, the list's energies can be several meV off.", "This is the lowest state found from 13 collinear starts. The list's distances and energies, per Pu, are from rougher runs with fewer k-points, on the structure relaxed from parallel spins. With the two compared states relaxed and with the full k-points, the best other state lies 5.6 meV per Pu higher. The best other state turns over less often than the simplest orders do, as with two layers up and two down, or unevenly, as with one spin in four. Against parallel spins, the lowest of the simplest lies at +20 meV per Pu with the full k-points. The gap depends on the magnetic order: on the k-points of the final runs in r²SCAN+U, an order with opposed spins at +5.6 meV per Pu has a gap of about 0.3 eV, where the given order has none. The list leaves out further states, from +25 up.", "The electrons with a U may settle in several states, and this is the lowest that a search found in this cell.", "It is a half-metal, with its gap in the minority spin.", "The crystal comes out as a metal with its U, which suits insulators: a U favours moments, and an order of charges or orbitals that would open a gap can be missed."]}}